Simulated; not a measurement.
{"formula": "MnRh2Zn6", "space_group": "C2/m", "property": "plasma frequency and Fermi velocity", "method": {"name": "r²SCAN", "program": "The DFT code and BoltzTraP2 26.3.1", "known_error": "In our tests on 28 metals, its plasma frequencies missed the measured ones by 13% in the median and were mostly too high, most of all in the magnets Fe and FeSn, at 1.7 and 2.6 times the measured."}, "notes": ["BoltzTraP2 interpolated the bands from 13062 irreducible k-points. The sums over the Fermi surface are at 300 K, without spin–orbit coupling. The plasma frequency is Drude's, unscreened. All electrons are taken to have one mean free path λ, which isn't calculated. Correlations that make electrons heavier are left out.", "These are the figures of the magnetic order that is given, and can change much with that order.", "The remaining notes are on the crystal's structure and ground state.", "r²SCAN can give a metal moments that are too large, or that the real one lacks, and can choose the wrong order."], "structure": {"cell": {"a": 11.658, "b": 3.673, "c": 6.115, "beta": 109.03}, "sites": [["Mn", "2a", 0, 0, 0], ["Rh", "4i", 0.439, 0, 0.6683], ["Zn", "4i", 0.1044, 0, 0.6607], ["Zn", "4i", 0.2226, 0, 0.335], ["Zn", "4i", 0.3363, 0, 0.0043]], "relaxed_in": "r²SCAN", "starting_structure": "a calculated one from the Alexandria database"}, "values": {"plasma_frequency_eV": 3.83, "rms_fermi_velocity_1e5_m_per_s": 5.21, "resistivity_times_mean_free_path_1e-16_ohm_m2": 18.5, "lowest_plasma_frequency_eV": 3.22, "highest_plasma_frequency_eV": 4.7, "resistivity_times_mean_free_path_along_best_axis_1e-16_ohm_m2": 12.7, "resistivity_times_mean_free_path_along_worst_axis_1e-16_ohm_m2": 24.7}, "ground_state": {"method": "r²SCAN", "program": "dft", "energy_above_hull_meV_per_atom": 52, "magnetic_order": "antiferromagnetic"}, "notes_on_the_results": {"notes": ["The plasma frequency is 4.70 eV along b, 3.41 at 11° from a and 3.22 at 11° from the normal to the ab plane, with a root mean square of 3.83. On their own k-mesh, these sums have 0.29 states per eV and atom at the Fermi level.", "The resistivity times λ is 12.7 × 10⁻¹⁶ Ω m² along b, 23.4 at 5° from the normal to the bc plane and 24.7 at 5° from c, with a harmonic mean of 18.5."]}, "run_times": {"this_property": ["r²SCAN single point with band energies, 45 runs (18 atoms, 392 k-points, spin-polarised): from 58 s (bands at 319 k-points) to 3.1 min (bands at 532 k-points) on 16 vCPUs, summing to 69 min.", "BoltzTraP2, band interpolation and Boltzmann transport, 4 runs (18 atoms): from 5 s (16 bands, 90 irreducible k-points) to 23 s (18 bands, 1,692 irreducible k-points) on 4 vCPUs (Intel Xeon), summing to 45 s.", "BoltzTraP2, band interpolation and Boltzmann transport, 2 runs (18 atoms): 62 s (16 bands, 4,788 irreducible k-points) and 9.1 min (18 bands, 13,062 irreducible k-points) on 32 vCPUs.", "Together these used 24 vCPU-hours."]}}